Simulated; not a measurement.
{"formula": "Ag5PS4Cl2", "space_group": "Amm2", "property": "lattice thermal conductivity", "of": {"temperature_K": 600}, "method": {"name": "the phonons' Boltzmann equation with three-phonon, four-phonon and isotope scattering, and wave-like tunnelling between branches, on forces from r²SCAN", "program": "The DFT code, phono3py 4.13 and FourPhonon 1.3, with our own scripts for the force constants", "known_error": "In our tests near 300 K, some in PBEsol, crystals that were too anharmonic for this method or had imaginary modes came out at 0.3 to 4 times the measured value."}, "notes": ["An element's sites are numbered in the order in which the structure lists them.", "Wavevectors q are in the reciprocal axes of the conventional cell. After ≡ comes the shortest equivalent one.", "The remaining notes are on the crystal's structure and ground state.", "r²SCAN puts Cu's and Ag's filled d levels too high, so such a compound's gap is typically 0.6 to 1.1 eV too narrow, and can close."], "caution": "Some of these results are doubtful; see the notes after them.", "values": {"conductivity_W_per_m_K": null}, "structure": {"cell": {"a": 7.419, "b": 11.22, "c": 6.211}, "sites": [["Ag", "2a", 0, 0, 0], ["Ag", "8f", 0.2803, 0.1945, 0.4562], ["P", "2b", 0.5, 0, 0.0547], ["S", "4c", 0.272, 0, 0.2467], ["S", "4e", 0.5, 0.1463, 0.8524], ["Cl", "4d", 0, 0.1698, 0.7053]], "relaxed_in": "r²SCAN", "starting_structure": "a measured one from the Crystallography Open Database"}, "ground_state": {"method": "r²SCAN", "program": "dft", "energy_above_hull_meV_per_atom": 0, "magnetic_order": "none"}, "notes_on_the_results": {"notes": ["The conductivity isn't settled, since in displacements as large as thermal motion's at 600 K the cubic forces are 33.9% of the harmonic ones, and we trust force constants of the lattice at rest only up to 30%. The fitted force constants give no imaginary phonon.", "Its phonons' widths are on average 55.7% of their frequencies, counting none as over 100%, where we trust this perturbation theory only up to 8%. Without four-phonon scattering, whose calculated rates are unsure once they are so high, the mean width would be 23.1%. The solution itself came to 0.31 W/(m K), as a mean over directions. That and the figures below may be far off, and count as no values. In our tests, crystals that were too anharmonic mostly came out at 0.4 to 0.9 times their measured conductivities, but CuI at 4 times. The force constants were fitted to the forces in 118 randomly displaced supercells, with Born charges found by perturbation theory with r²SCAN.", "By direction, the solution came to 0.32 W/(m K) along a, 0.33 along b and 0.28 along c.", "The heat capacity is 1.88 MJ/(m³ K). In displacements as large as classical thermal motion's, the cubic forces are 34% of the harmonic ones. The strongest bonds set that figure, which says little of a loosely held atom. Over all the modes, most of which carry little heat, the phonons' widths are on average 55.7% of their frequencies, and would be 23.1% without four-phonon scattering. Four-phonon collisions make 56% of the scattering of those that carry the heat.", "Half of the heat is carried by phonons below 74 cm⁻¹, and nine tenths below 493, in a spectrum that reaches 525 and whose widest gap runs from 292 to 389. Half is carried by free paths of over 0.15 nm, in modes that hold 4.5% of the heat capacity. Half is carried by phonons that are faster than 1.1 km/s, and half by those that live longer than 0.15 ps. These medians follow whichever modes still carry the heat, so more scattering can raise them.", "By frequency, in steps of 100 cm⁻¹ from zero, the shares of the heat are 54, 28, 5, 0, 7 and 6%. By branch, counted from the lowest at each wavevector, the first 6 carry 7, 15, 1, 2, 2 and 1%, and the other 30 together 71%.", "These are the 8 modes with the largest shares of the heat on this mesh of 810 wavevectors, each with its number of equivalent wavevectors, its frequency, speed and lifetime, and their joint share: branch 2 at q = (1/9, 0, 0), ×2, 8 cm⁻¹, 1.6 km/s, 4.4 ps, 2.7%; branch 2 at q = (1/9, 0, 1/9), ×4, 11 cm⁻¹, 1.3 km/s, 2.3 ps, 1.8%; branch 2 at q = (0, 1/5, 1/9), ×4, 11 cm⁻¹, 1.4 km/s, 1.8 ps, 1.7%; branch 2 at q = (1/9, 1/5, 0), ×4, 13 cm⁻¹, 1.5 km/s, 1.5 ps, 1.6%; branch 2 at q = (0, 1/5, 0), ×2, 10 cm⁻¹, 1.6 km/s, 2.0 ps, 1.5%; branch 2 at q = (0, 0, 1/9), ×2, 8 cm⁻¹, 1.3 km/s, 2.7 ps, 1.4%; branch 1 at q = (0, 0, 1/9), ×2, 8 cm⁻¹, 1.3 km/s, 2.7 ps, 1.3%; branch 1 at q = (1/9, 0, 1/9), ×4, 9 cm⁻¹, 1.2 km/s, 1.9 ps, 1.2%. The modes nearest Γ also stand for the longer waves that the mesh misses, so their shares, and those of the lowest frequencies, depend on the mesh. The four-phonon rates are sampled at random, so the lifetime and share of a mode that is scattered mostly that way can be far off.", "It would be 21% higher without four-phonon scattering, the same with one isotope of each element, and the same by relaxation times. Tunnelling between modes gives 92% of it, or 0.28 W/(m K), which is left out of the shares of the heat above. In grains of 100 nm, whose walls scatter every phonon, it is 0.31 W/(m K), or 100% as much. That includes 0.28 W/(m K) of tunnelling, which was calculated again with the walls' scattering added to the modes' widths. Of the heat in those grains, tunnelling aside, half is carried below 76 cm⁻¹ and nine tenths below 493, and the lowest three branches carry 23%. With tunnelling, the conductivity within such a grain is 0.32 W/(m K) along a, 0.33 along b and 0.28 along c. Tunnelling isn't calculated again for the mean values without four-phonon scattering and with one isotope of each element, but is held at 0.28 W/(m K).", "By the fitted force constants, the lowest optical mode at Γ is 21 cm⁻¹, with 92% of its kinetic energy on Ag (87% on Ag2); and the lowest mode of the waves that double the cell, at the zone-boundary point q = (0, 0, 1) ≡ (0, 1, 0), is 14 cm⁻¹, with 99% of its kinetic energy on Ag (99% on Ag2). Under 40 cm⁻¹ the fit can be off by tens of cm⁻¹, and can hide a weak instability. A mode can be low because its atoms are heavy, so these shares needn't show which atom is held most loosely.", "At 600 K its phonons are strongly damped. Heat then also shifts their frequencies, which is left out, and can change the value by a third or more.", "A separate calculation of its harmonic spectrum, by frozen waves, found no imaginary mode at its own wavevectors."]}, "run_times": {"this_property": ["Drawing of randomly displaced supercells: 2 s on 4 vCPUs (AMD EPYC).", "r²SCAN single point, 102 runs: from 8 s (48 atoms, 6 k-points) to 33 s (60 atoms, 18 k-points) on 16 vCPUs, summing to 23 min.", "r²SCAN single point, 20 runs (36 atoms): from 22 s (2×2×2 k-mesh) to 32 s (9 k-points) on 4 vCPUs (AMD EPYC), summing to 8.6 min.", "r²SCAN DFPT permittivity and Born charges with their ground state (12 atoms, 72 k-points, further k-points of its own for the field's response): 28 s on 16 vCPUs (AMD EPYC).", "phono3py and FourPhonon, phonon Boltzmann transport with three-phonon scattering and randomly sampled four-phonon processes, after a fit of force constants to given forces (12 atoms, 810 three-phonon q-points): 7.0 min on 16 vCPUs (AMD EPYC).", "Together these used 8.8 vCPU-hours."]}}